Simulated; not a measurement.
{"formula": "Bi2O3", "space_group": "P6_3mc", "property": "Seebeck coefficient against doping and temperature", "of": {"carriers": "holes"}, "method": {"name": "Boltzmann equation at a constant relaxation time, on r²SCAN's bands with spin–orbit coupling", "program": "The DFT code and BoltzTraP2 26.3.1", "known_error": "In our only tests with gaps over 1 eV in r²SCAN, on three oxides and TiCoSb, whose gaps reach 2.2 eV, it fell short of all 14 measured coefficients, typically by a third."}, "notes": ["BoltzTraP2 interpolated the bands from 52 k-points that symmetry leaves distinct, and misses further points near the edges by about 2 meV.", "Each mass is that of one parabolic band with as many holes and the same conductivity or Seebeck coefficient.", "The values without an axis are for grains of all orientations side by side.", "While one sign of carrier conducts, the coefficient depends on how the relaxation time changes with energy, and not on its length. The second set of values has scattering in proportion to the density of states, which in doped crystals missed measurements by more, nearly always falling short, and sometimes had the wrong sign.", "The highest power factor is sought among the dopings of 10¹⁷ to 10²¹ per cm³ that give the coefficient the carriers' own sign, and leave the Fermi level within 0.5 eV of the gap.", "Doping only moves the Fermi level in the static crystal's bands, which is crude at 10²¹ per cm³. Phonon drag and polarons are left out, and whether the crystal can be so doped or so heated isn't calculated.", "The remaining notes are on the crystal's structure and ground state.", "A real form can lie above another if it is made at high pressure or temperature. DFT can also misrank two forms, as r²SCAN puts rutile above anatase, and hcp Co above bcc.", "The gap in r²SCAN is typically 20 to 30% too narrow, by our tests.", "With spin–orbit coupling a gap in r²SCAN is usually too narrow, so it needn't be nearer the real one than the gap without."], "caution": "Some of these results are doubtful; see the notes after them.", "structure": {"cell": {"a": 7.692, "c": 5.952}, "sites": [["Bi", "2b", "1/3", "2/3", 0], ["Bi", "6c", 0.1748, 0.8252, 0.504], ["O", "6c", 0.1267, 0.8733, 0.1125], ["O", "6c", 0.4608, 0.5392, 0.7832]], "relaxed_in": "r²SCAN", "starting_structure": "a calculated one from the Materials Project"}, "values": {"net_doping_per_cm3": [1e+18, 1e+19, 1e+20, 1e+21], "seebeck_coefficient_microvolt_per_K": {"300 K": [673, 475, 277, 78], "600 K": [722, 523, 324, 124], "900 K": [751, 553, 354, 155]}, "seebeck_coefficient_with_scattering_by_density_of_states_microvolt_per_K": {"300 K": [668, 470, 275, 92], "600 K": [729, 530, 332, 131], "900 K": [750, 552, 353, 148]}, "seebeck_coefficient_by_axis_microvolt_per_K": {"a": {"300 K": [663, 465, 265, 59], "600 K": [710, 512, 313, 118], "900 K": [755, 557, 359, 171]}, "c": {"300 K": [679, 480, 282, 86], "600 K": [726, 528, 329, 126], "900 K": [749, 551, 352, 148]}}, "conductivity_over_relaxation_time_1e18_per_ohm_m_s": {"300 K": [0.013, 0.13, 1.3, 12], "600 K": [0.012, 0.12, 1.2, 11], "900 K": [0.011, 0.11, 1.1, 10]}, "conductivity_over_relaxation_time_by_axis_1e18_per_ohm_m_s": {"a": {"300 K": [0.0067, 0.067, 0.66, 5.3], "600 K": [0.0055, 0.055, 0.54, 4.6], "900 K": [0.0049, 0.049, 0.49, 4.5]}, "c": {"300 K": [0.026, 0.26, 2.6, 25], "600 K": [0.025, 0.25, 2.5, 24], "900 K": [0.023, 0.23, 2.3, 22]}}, "undoped_seebeck_coefficient_microvolt_per_K": {"900 K": -593}, "undoped_seebeck_coefficient_with_scattering_by_density_of_states_microvolt_per_K": {"900 K": -946}, "undoped_seebeck_coefficient_by_axis_microvolt_per_K": {"a": {"900 K": -910}, "c": {"900 K": 68}}, "undoped_conductivity_over_relaxation_time_1e18_per_ohm_m_s": {"900 K": 0.00012}, "undoped_conductivity_over_relaxation_time_by_axis_1e18_per_ohm_m_s": {"a": {"900 K": 0.00012}, "c": {"900 K": 0.00012}}, "undoped_carriers_of_each_sign_per_cm3": {"900 K": 2500000000000000.0}, "fermi_level_below_the_valence_band_top_eV": {"300 K": [-0.15, -0.09, -0.02, 0.07], "600 K": [-0.34, -0.22, -0.09, 0.06], "900 K": [-0.54, -0.36, -0.18, 0.04]}, "conductivity_mass_in_electron_masses": {"300 K": [2.1, 2.1, 2.1, 2.4], "600 K": [2.4, 2.4, 2.4, 2.6], "900 K": [2.6, 2.6, 2.6, 2.8]}, "seebeck_mass_in_electron_masses": {"300 K": [4.0, 4.0, 3.9, 2.7], "600 K": [2.9, 2.9, 2.9, 2.3], "900 K": [2.5, 2.4, 2.4, 2.1]}, "highest_power_factor_over_relaxation_time_1e10_W_per_m_K2_s": {"300 K": 13, "600 K": 19, "900 K": 25}, "doping_at_that_power_factor_per_cm3": {"300 K": 3e+20, "600 K": 5e+20, "900 K": 7e+20}, "seebeck_coefficient_at_that_power_factor_microvolt_per_K": {"300 K": 180, "600 K": 184, "900 K": 181}, "gap_of_these_bands_eV": 1.82}, "ground_state": {"method": "r²SCAN", "program": "dft", "energy_above_hull_meV_per_atom": 52, "magnetic_order": "none"}, "notes_on_the_results": {"notes": ["The bands have a gap of 1.82 eV, against a gap of 1.97 eV without spin–orbit coupling.", "Within 0.3 eV of their top, the valence bands have maxima at M (3 valleys), at K (2 valleys, in one spin–orbit branch, 0.18 eV lower) and at K (2 valleys, in one spin–orbit branch, 0.23 eV lower). Valleys with a barrier of under 15 meV between them count as one. Where the coupling parts the spins, a valley that is named for a point may lie beside it.", "The undoped values hang on the gap, and the coefficient above all on the assumption that electrons and holes have the same relaxation time. At 900 K they hold only for a perfect crystal, since a real one's defects can outnumber so few carriers. At 900 K the coefficient can be tens of μV/K off, since the sums count no state over 18 kT from the Fermi level. At 300 and 600 K the gap is too wide for the sums to give them.", "The remaining notes are on the crystal's structure and ground state.", "The crystal lies 52 meV per atom above another structure of this formula, a measured one (COD 1526458) in space group P2_1/c."]}, "run_times": {"this_property": ["r²SCAN+SOC single point with band energies, 3 runs (20 atoms, 36 k-points): from 16 s (bands at 6 k-points) to 51 s (bands at 62 k-points) on 16 vCPUs (AMD EPYC), summing to 90 s.", "BoltzTraP2, band interpolation and Boltzmann transport (20 atoms, 24 bands, 52 irreducible k-points): 7 s on 4 vCPUs (AMD EPYC).", "BoltzTraP2, band interpolation and search for valleys (20 atoms, 24 bands, 52 irreducible k-points): 2 s on 4 vCPUs (AMD EPYC).", "Together these used 25 vCPU-minutes."]}}